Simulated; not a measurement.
{"formula": "Ho", "space_group": "R-3m", "property": "orbital make-up of the electronic states", "method": {"name": "r²SCAN, with Löwdin's projections of the states", "program": "our DFT code", "known_error": "In our tests on 61 crystals, our DFT code and VASP agreed within 0.05 eV on a centre and 1 point on a share nine times in ten, but another choice of orbitals often changes a share by 10 to 60% of itself, and typically moves a centre by 0.1 eV, or by 0.3 for an early metal's d and 0.7 for a metal's p."}, "notes": ["Our DFT code projects the states on free atoms' orbitals, made orthogonal by Löwdin's method, and our own script averages over energy, so counts and shares are approximate.", "A shell's centre is the mean energy of the middle 80% of its filled states, over all its element's atoms, and its marks are the means around their 10% and 90% points. Its count includes its share of the bonds, so a formally empty shell has one too.", "Energies are from the Fermi level, and states are counted down to −17 eV. A shell may have gaps between its marks, so its centre is a mean and needn't be a level. Weight in a distant band can pull a mark far out, and the centre too.", "Densities of states are of both spins, and are converged to about 5%, except beside narrow peaks and in dips. Those at the Fermi level are averaged over about 0.1 eV, so beside a steep edge they take in its tail.", "The rest of the states lies in shells that aren't named, such as most elements' outer s, or in no orbital, as between the atoms. Most metals' empty p shells aren't projected on, so their neighbours' counts and shares take in part of that weight.", "The d shell of Ho is wide enough to take in part of the neighbours' states, so its weight in the filled states and at the Fermi level can be too high.", "The remaining notes are on the crystal's structure and ground state.", "Ho is calculated as trivalent, with its 4f electrons held in the core, so their moment and levels are left out. Its PAW file is pslibrary's, regenerated with an added f projector that was set by agreement with VASP.", "r²SCAN can give a metal moments that are too large, or that the real one lacks, and can choose the wrong order."], "structure": {"cell": {"a": 3.566, "c": 25.643}, "sites": [["Ho", "3a", 0, 0, 0], ["Ho", "6c", 0, 0, 0.2223]], "relaxed_in": "r²SCAN", "starting_structure": "a calculated one from the Materials Project"}, "values": {"filled_shells": {"Ho 5d": {"electrons_per_atom": 2.1, "centre_eV": -1.08, "lower_mark_eV": -2.3, "upper_mark_eV": -0.3}}, "states_at_the_fermi_level_per_eV_per_atom": 0.73, "mean_states_per_eV_per_atom_in_ranges_from_the_fermi_level": {"−1.5 to 0 eV": 1.08, "−0.3 to 0 eV": 0.94, "0 to 0.3 eV": 0.75, "0 to 1.5 eV": 1.38}, "shares_at_the_fermi_level_percent": {"Ho 5d": 90, "the rest": 10}, "states_at_the_fermi_level_per_eV_per_atom_of_its_element": {"Ho 5d": 0.66}}, "ground_state": {"method": "r²SCAN", "program": "our DFT code", "energy_above_hull_meV_per_atom": 0, "magnetic_order_without_4f_moments": "antiferromagnetic"}, "notes_on_the_results": {"notes": ["Within 1.5 eV of the Fermi level the density of states, per eV and atom and averaged over about 0.1 eV, is highest (2.04) at +0.45 eV. Within 1.5 eV of the Fermi level it is lowest (0.71) at +0.10 eV."]}, "run_times": {"this_property": ["Our DFT code, r²SCAN single point with density of states (3 atoms, 12×12×12 k-mesh, 21×21×21 k-mesh for the density of states, spin-polarised): 82 s on 16 vCPUs (AMD EPYC)."]}}